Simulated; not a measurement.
{"formula": "Fe3Al2Si3", "space_group": "P-1", "property": "pair of antisites", "of": {"defect": "Al and Si on each other's sites", "charge": 0}, "method": {"name": "r²SCAN supercell, relaxed in a fixed cell", "program": "dft", "known_error": "It wasn't checked against measurement; in seven tests a larger cell changed it by up to 0.34 eV, and may change it by more where the two atoms aren't neighbours or leave their sites."}, "notes": ["Two nearby atoms of unlike elements, from among Al, Fe and Si, were exchanged in a supercell of 96 atoms that repeats every 10.1 Å, and all atoms were relaxed in the fixed cell.", "Only the neutral defect was calculated, though in a crystal with a gap a charged one may cost less.", "An element's sites are numbered in the order in which the structure lists them.", "The remaining notes are on the crystal's structure and ground state.", "In an intermetallic compound, boride, carbide or silicide of a transition metal, the gap in r²SCAN can be too wide as well as too narrow."], "structure": {"cell": {"a": 4.561, "b": 6.27, "c": 7.392, "alpha": 101.85, "beta": 106.78, "gamma": 100.58}, "sites": [["Fe", "2i", 0.0393, 0.2914, 0.4143], ["Fe", "2i", 0.1345, 0.3181, 0.0569], ["Fe", "2i", 0.3645, 0.028, 0.2328], ["Al", "2i", 0.0503, 0.6443, 0.272], ["Al", "2i", 0.4135, 0.6749, 0.0512], ["Si", "2i", 0.1802, 0.9771, 0.8876], ["Si", "2i", 0.2752, 0.0411, 0.5322], ["Si", "2i", 0.4582, 0.587, 0.6521]], "relaxed_in": "r²SCAN", "starting_structure": "a measured one from the Crystallography Open Database"}, "values": {"energy_to_exchange_two_nearby_atoms_eV": 0.26}, "ground_state": {"method": "r²SCAN", "program": "dft", "energy_above_hull_meV_per_atom": 0, "magnetic_order": "none"}, "notes_on_the_results": {"notes": ["The cheapest pair is Al2–Si2 (2.99 Å), whose exchange takes 0.26 eV.", "The mean distance to the atoms that were nearest to each site goes from 2.46 to 2.42 Å with Si on Al2's site (4 Fe, 2 Al and 1 Si, which end at 2.30 to 2.62 Å) and from 2.30 to 2.36 Å with Al on Si2's site (3 Fe and 2 Si, which end at 2.26 to 2.46 Å).", "The crystal's gap in r²SCAN is 0.41 eV, and the swap leaves no level deep in it, and no free electrons or holes.", "A learned potential (PET-OMat) gave DFT its first guesses, and found no other low minimum by pushing the atoms around this pair, leaving aside any in which it goes back. Also relaxed: Al2–Si3 (2.99 Å), 0.01 eV higher; Al2–Si3 (2.96 Å), 0.05 eV higher; Al2–Si1 (2.45 Å), 0.13 eV higher; Al2–Si1 (2.67 Å), 0.15 eV higher; Al1–Si3 (2.87 Å), 0.38 eV higher; Al1–Si2 (2.63 Å), 0.38 eV higher; Al1–Si3 (2.77 Å), 0.40 eV higher; Al1–Si3 (3.02 Å), 0.44 eV higher; Al1–Si1 (3.08 Å), 0.56 eV higher. Further pairs were relaxed only with that potential, which puts Fe3–Si2 (2.20 Å), Al2–Fe3 (2.43 Å), Fe1–Si2 (2.24 Å) and 28 more higher, though it can misrank them."]}, "run_times": {"this_property": ["The learned potential PET-OMat, relaxations of a supercell with an antisite pair (96 atoms, 41 defect positions): 90 s on 16 vCPUs (AMD EPYC).", "r²SCAN relaxation in a fixed cell, 11 runs (96 atoms, 12 k-points): from 3.6 min (3 steps) to 14 min (4 steps) on 16 vCPUs, summing to 70 min.", "r²SCAN single point, 20 runs: from 31 s (16 atoms, 288 k-points) to 60 min (96 atoms, 12 k-points, spin-polarised) on 16 vCPUs (AMD EPYC), summing to 5.9 h.", "r²SCAN single point, 6 runs (96 atoms, 12 k-points, spin-polarised): 14 to 46 min each on 32 vCPUs, summing to 3.4 h.", "r²SCAN single point (16 atoms, 72 k-points): 21 s on 4 vCPUs (Intel Xeon).", "Together these used 222 vCPU-hours.", "Its runs, timed or not, include those on the perfect crystal."]}}